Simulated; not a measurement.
{"formula": "CaAg2O4", "space_group": "Pbcm", "property": "spin–orbit splittings at the band edges", "method": {"name": "r²SCAN with spin–orbit coupling", "program": "dft", "known_error": "In our tests on 11 semiconductors with no atom heavier than tellurium, r²SCAN's split-off energies were typically 5% under the measured ones (in Carrier and Wei, arXiv:cond-mat/0403409), while its gaps are usually too narrow, and its spin splittings have had only one test against measurement (Sakano et al., arXiv:1205.3005)."}, "notes": ["The bands, and so the gap, were made self-consistent with spin–orbit coupling, with no atom moved.", "The crystal has an inversion, which with time reversal keeps every level twofold, so no band's spins are split.", "Coordinates of k are in the reciprocal axes of the conventional cell.", "The remaining notes are on the crystal's structure and ground state.", "In our tests on oxides and fluorides of Cu or Ag that is beyond divalent, the gap in r²SCAN was typically 45 to 65% narrower than HSE06's, which may itself be too wide."], "values": {"r²SCAN_gap_without_the_coupling_eV": 1.03, "r²SCAN_gap_with_the_coupling_eV": 1.03, "valence_top_at": "Γ", "conduction_bottom_at": "near k = (0.23, 0, 0)", "valence_spin_splitting_meV": 0, "valence_spin_splitting_coefficient_α_eV_Å": 0, "conduction_spin_splitting_meV": 0, "conduction_spin_splitting_coefficient_α_eV_Å": 0}, "structure": {"cell": {"a": 3.419, "b": 10.872, "c": 9.808}, "sites": [["Ag", "8e", 0.1497, 0.1139, 0.0697], ["Ca", "4d", 0.3802, 0.8505, 0.25], ["O", "4c", 0.4857, 0.25, 0], ["O", "4d", 0.123, 0.2001, 0.25], ["O", "8e", 0.1366, 0.0432, 0.6181]], "relaxed_in": "r²SCAN", "starting_structure": "a calculated one from the Materials Project"}, "ground_state": {"method": "r²SCAN", "program": "dft", "energy_above_hull_meV_per_atom": 44, "magnetic_order": "none"}, "notes_on_the_results": {"notes": ["Without the coupling, neither edge is a threefold level that lies clear of the other bands, so no split-off energy is given.", "The remaining notes are on the crystal's structure and ground state.", "The crystal lies 44 meV per atom above another structure of this formula, one from the Materials Project in space group I4_1/a."]}, "run_times": {"this_property": ["r²SCAN+SOC single point with band energies (28 atoms, 32 k-points, with a search for the band edges over many further k-points): 22 s on 16 vCPUs (AMD EPYC)."]}}